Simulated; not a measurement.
{"subject": "Diffusion of one Au adatom at a close-packed step of Au(100)", "series": ["Adatoms at a close-packed step of Au(100), in which the adatom changes", "Au adatoms at a close-packed step of metals' fcc (100) faces, in which the substrate's metal changes", "Metals' own adatoms at a close-packed step of metals' fcc (100) faces, in which the metal changes"], "substrate": "The cell has Au₈₀ and one adatom, in 11.60 × 13.29 Å at 84°, and is 24.1 Å high. It was cut from the fcc crystal (a = 4.101 Å in r²SCAN+rVV10), with close-packed rows along x, and its lowest 40 atoms are held. The slab is the vicinal (9 1 1) face, whose straight steps have no kinks and lie only four or five rows apart. The clean slab was relaxed in each semilocal method, also from one random shake, which found nothing lower by over 0.02 eV. No other reconstruction was tried, whatever the real face does.", "method": {"r²SCAN+rVV10": "Plane-wave PAW in the DFT code, with a cutoff of 450 eV (the middle of a smooth one), 3 × 3 k-points centred on Γ, Gaussian smearing of 0.15 eV extrapolated to zero, and a dipole correction. Sites and saddles were run without spin, unless a test of each found a lower magnetic state. Each site and saddle is converged to 0.03 eV/Å on DFT's own forces, and each saddle's DFT curvature along its path is negative or nearly zero, unless a doubt says otherwise. Forces had an SCF tolerance of 1e-6 eV an atom, which is looser than the default. Each energy had the default, and the program's search for lower electronic states.", "PBEsol": "Converged in the same way at its own lattice constant (-0.4%), with a cutoff of 420 eV. Its points began at r²SCAN+rVV10's, and it had no search of its own for other sites or paths.", "RPBE": "Converged in the same way at its own lattice constant (+2.4%), with a cutoff of 420 eV. Its points began at r²SCAN+rVV10's, and it had no search of its own for other sites or paths.", "search": "The learned potential PET-MAD-S v1.6.0, corrected to this case's 32 r²SCAN+rVV10 points, proposed the structures. From 19 unlike places it found 4 sites and traced 6 paths between sites, and 1 exchange with one surface atom, of which DFT followed the lowest if it came within about 0.6 eV of the hops. Every energy here is DFT's, but which sites a saddle joins, and the stability of each point in other directions, rest on that corrected potential.", "left_out": "The energies have no zero-point or thermal part, and no spin–orbit coupling. The cell is neutral, and the surface has no defects but those named."}, "known_errors": ["Against 5 measured barriers along steps, r²SCAN+rVV10's median error is 35% (0.27 eV), and against 10 measured Ehrlich–Schwoebel barriers it is 0.15 eV (120% of their mean size), with 0.68 eV the worst. PBEsol's are 39% and 136%, and RPBE's 30% and 98%. Always guessing the median measured value would err by 18% and 0.05 eV (44%), so both miss our marks. It was noticed afterwards that one measured descent probably counts from a trap at the step's brink. Counted so, r²SCAN+rVV10's median error falls to 0.10 eV (85%), which still misses. Real steps have kinks, at which descent can be easier. On flat faces, mostly of metals, r²SCAN+rVV10's barriers have a median error of 26% against 87 measurements, which misses our mark of 20%.", "Against 26 measured adsorption energies of metal atoms, nearly all on metals, r²SCAN+rVV10's median error is 26% (0.53 eV; always guessing the measured median gives 15%), and it binds too strongly in 21. That misses our mark of 10%.", "A harder search from other starts, begun on another potential, was made for 7 random cases of this sort (1 slower one had not ended, and may do worse). It changed none of 27 barriers by over 0.03 eV, and 1 more had a value in only one of the searches. Rearranged structures are only met by chance, and it met one over 0.1 eV below the usual search's lowest in none of those cases.", "In 4 random cases at steps, one more layer with a finer k-mesh and more vacuum changed barriers by a mean of 0.02 eV (4% of their mean size) and at most 0.05 eV, and adsorption energies by a mean of 0.01 eV (1% or less of their mean size) and at most 0.01 eV. It changed one case's Ehrlich–Schwoebel barriers by more, from +0.09 to -0.06 eV by a hop, and from -0.07 to -0.16 by exchange. Wider terraces weren't tried. "], "meanings": "An adsorption energy is from the clean slab and the free atom, and is negative where the atom binds. The terrace's hop runs along the step, between the first and second rows behind the edge's own. A barrier for descending counts from the lowest site at the brink, or from the terrace's if the brink has none. An Ehrlich–Schwoebel barrier is the descent's saddle less that of the terrace's hop. In an exchange the adatom takes the place of an atom of the edge, and pushes it out to the step's foot. Exchange on the terrace and along the foot isn't covered, though on some (100) faces it is the terrace's easier move.", "energies_eV": {"barrier for hopping on the terrace": {"r²SCAN+rVV10": 0.669, "PBEsol": 0.707, "RPBE": 0.476}, "barrier for hopping along the step's foot": {"r²SCAN+rVV10": 0.442, "PBEsol": 0.477, "RPBE": 0.332}, "barrier for descending by a hop": {"r²SCAN+rVV10": 0.817, "PBEsol": 0.818, "RPBE": 0.509}, "Ehrlich–Schwoebel barrier, by a hop": {"r²SCAN+rVV10": 0.128, "PBEsol": 0.083, "RPBE": 0.002}, "barrier for descending by exchange": {"r²SCAN+rVV10": 0.535, "PBEsol": 0.618, "RPBE": 0.478}, "Ehrlich–Schwoebel barrier, by exchange": {"r²SCAN+rVV10": -0.154, "PBEsol": -0.118, "RPBE": -0.028}, "energy at the step's foot, from the terrace": {"r²SCAN+rVV10": -0.195, "PBEsol": -0.184, "RPBE": -0.054}, "adsorption energy at the step's foot": {"r²SCAN+rVV10": -3.611, "PBEsol": -3.524, "RPBE": -2.337}}, "agreement_between_methods": ["The barrier for hopping along the step's foot spans 0.145 eV among these 3 methods, or 35% of their mean size.", "The adsorption energy at the step's foot spans 1.274 eV among these 3 methods, or 40% of their mean size.", "Of descent by a hop and descent by exchange, descent by exchange is lower in r²SCAN+rVV10, PBEsol and RPBE.", "They agree on the sign of each energy that more than one of them gives."], "rates_per_second": {"about": "At 25, 100, 250 and 400 °C, for crossing one copy of that saddle from the site that its barrier counts from, by transition-state theory with no tunnelling or recrossing. Every method takes r²SCAN+rVV10's prefactors, which treat the adatom alone, on a held slab, as a quantum harmonic oscillator. The prefactors haven't been checked against measurements, and an error of 0.1 eV in a barrier changes a rate 49-fold at 25 °C and 5.6-fold at 400 °C.", "hopping on the terrace": {"prefactor": "2.2e12, 2.2e12, 2.2e12, 2.2e12 (from vibrations of 2.4, 2.5 and 2.9 THz at the site, and 2.4 and 3.4 THz across the saddle)", "r²SCAN+rVV10": "1.1e1, 2.0e3, 7.9e5, 2.1e7", "PBEsol": "2.5e0, 6.2e2, 3.4e5, 1.1e7", "RPBE": "2.0e4, 8.2e5, 5.7e7, 6.0e8", "fastest_over_slowest": "8.0e3, 1.3e3, 1.7e2, 54"}, "hopping along the step's foot": {"prefactor": "2.6e12, 2.6e12, 2.6e12, 2.6e12 (from vibrations of 2.3, 2.5 and 2.9 THz at the site, and 1.9 and 3.3 THz across the saddle)", "r²SCAN+rVV10": "8.7e4, 2.7e6, 1.4e8, 1.3e9", "PBEsol": "2.2e4, 9.2e5, 6.5e7, 6.9e8", "RPBE": "6.3e6, 8.4e7, 1.6e9, 8.3e9", "fastest_over_slowest": "2.8e2, 91, 25, 12"}, "descending by a hop": {"prefactor": "2.2e12, 2.2e12, 2.2e12, 2.2e12 (from vibrations of 2.5, 2.5 and 2.9 THz at the site, and 2.4 and 3.4 THz across the saddle)", "r²SCAN+rVV10": "3.4e-2, 2.0e1, 3.0e4, 1.7e6", "PBEsol": "3.3e-2, 2.0e1, 2.9e4, 1.6e6", "RPBE": "5.5e3, 2.9e5, 2.7e7, 3.4e8", "fastest_over_slowest": "1.7e5, 1.5e4, 9.5e2, 2.1e2"}, "descending by exchange": {"prefactor": "2.2e12, 2.2e12, 2.2e12, 2.2e12 (assumed to be that for hopping on the terrace, so these rates may be tenfold off or more)", "r²SCAN+rVV10": "2.0e3, 1.3e5, 1.5e7, 2.2e8", "PBEsol": "7.8e1, 9.9e3, 2.4e6, 5.2e7", "RPBE": "1.8e4, 7.7e5, 5.4e7, 5.8e8", "fastest_over_slowest": "2.3e2, 78, 22, 11"}}, "sites_and_saddles_in_r²SCAN+rVV10": {"terrace site": {"nearest_neighbours_A": "2 Au at 2.70, 2 Au at 2.71", "distance_beyond_the_edge's_row_A": -4.24, "height_over_the_edge's_row_A": 1.76, "most_displaced_atom_of_the_slab": "Au, by 0.16 Å", "adatom's_Bader_charge_e": -0.08, "adatom's_Hirshfeld_moment_muB": 0.0, "change_in_the_work_function_eV": -0.06, "atoms_around_the_adatom_A": "Au 0.00 0.00 0.00; Au 1.59 1.71 -1.37; Au -1.58 1.71 -1.38; Au -1.56 -1.28 -1.80; Au 1.56 -1.28 -1.80; Au 0.00 0.53 -3.58"}, "saddle on the terrace": {"energy_over_the_terrace_site_eV": 0.669, "nearest_neighbours_A": "1 Au at 2.61, 1 Au at 2.62", "distance_beyond_the_edge's_row_A": -4.24, "height_over_the_edge's_row_A": 2.21, "most_displaced_atom_of_the_slab": "Au, by 0.16 Å", "adatom's_Bader_charge_e": -0.1, "adatom's_Hirshfeld_moment_muB": 0.0, "change_in_the_work_function_eV": -0.09, "adatom's_rough_share_of_the_motion_along_the_path": 0.91, "atoms_around_the_adatom_A": "Au 0.00 0.00 0.00; Au 0.00 1.85 -1.85; Au 0.00 -1.28 -2.28; Au 2.92 1.67 -1.83; Au -2.92 1.68 -1.84; Au -2.91 -1.13 -2.24; Au 2.91 -1.14 -2.25"}, "site at the brink": {"energy_over_the_terrace_site_eV": -0.02, "nearest_neighbours_A": "1 Au at 2.69, 1 Au at 2.70, 2 Au at 2.71", "distance_beyond_the_edge's_row_A": -1.38, "height_over_the_edge's_row_A": 1.68, "most_displaced_atom_of_the_slab": "Au, by 0.17 Å", "adatom's_Bader_charge_e": -0.09, "adatom's_Hirshfeld_moment_muB": 0.0, "change_in_the_work_function_eV": -0.06, "atoms_around_the_adatom_A": "Au 0.00 0.00 0.00; Au -1.57 -1.32 -1.74; Au 1.58 -1.32 -1.74; Au -1.54 1.73 -1.40; Au 1.55 1.73 -1.40; Au 0.01 0.59 -3.54"}, "saddle of the descent by a hop": {"energy_over_the_terrace_site_eV": 0.796, "nearest_neighbours_A": "2 Au at 2.61", "distance_beyond_the_edge's_row_A": 0.59, "height_over_the_edge's_row_A": 2.03, "most_displaced_atom_of_the_slab": "Au, by 0.17 Å", "adatom's_Bader_charge_e": -0.11, "adatom's_Hirshfeld_moment_muB": 0.0, "change_in_the_work_function_eV": -0.07, "adatom's_rough_share_of_the_motion_along_the_path": 0.99, "atoms_around_the_adatom_A": "Au 0.00 0.00 0.00; Au 1.60 -0.30 -2.04; Au -1.60 -0.31 -2.04; Au 0.00 1.63 -3.56; Au 1.45 -3.14 -2.42; Au -1.45 -3.15 -2.42"}, "saddle of the descent by exchange": {"energy_over_the_terrace_site_eV": 0.515, "nearest_neighbours_A": "1 Au at 2.64, 1 Au at 2.65, 1 Au at 2.69, 1 Au at 2.76, 1 Au at 2.94", "distance_beyond_the_edge's_row_A": -0.76, "height_over_the_edge's_row_A": 0.63, "most_displaced_atom_of_the_slab": "Au, by 1.71 Å, with its neighbours 1 Au at 2.63, 1 Au at 2.64, 1 Au at 2.81, 1 Au at 2.84 Å", "adatom's_Bader_charge_e": -0.05, "adatom's_Hirshfeld_moment_muB": 0.0, "change_in_the_work_function_eV": -0.02, "adatom's_rough_share_of_the_motion_along_the_path": 0.5, "atoms_around_the_adatom_A": "Au 0.00 0.00 0.00; Au -1.16 2.37 0.13; Au -0.87 -2.38 -0.76; Au 2.51 0.85 -0.41; Au 0.79 -0.16 -2.64; Au 2.04 -1.97 -0.78; Au -2.03 -0.22 -2.51; Au 0.78 2.67 -1.88; Au -3.53 0.94 -0.48"}, "site at the step's foot": {"energy_over_the_terrace_site_eV": -0.195, "nearest_neighbours_A": "2 Au at 2.72, 2 Au at 2.76, 1 Au at 2.85", "distance_beyond_the_edge's_row_A": 2.95, "height_over_the_edge's_row_A": -0.13, "most_displaced_atom_of_the_slab": "Au, by 0.25 Å", "adatom's_Bader_charge_e": -0.07, "adatom's_Hirshfeld_moment_muB": 0.0, "change_in_the_work_function_eV": -0.02, "atoms_around_the_adatom_A": "Au 0.00 0.00 0.00; Au 1.58 -1.06 -1.94; Au -1.60 -1.06 -1.93; Au 1.48 1.86 -1.39; Au -1.51 1.84 -1.40; Au -0.01 -2.83 -0.28; Au -0.01 0.61 -3.71; Au 2.92 -2.96 -0.30; Au -2.94 -2.97 -0.30"}, "saddle along the step's foot": {"energy_over_the_terrace_site_eV": 0.247, "nearest_neighbours_A": "1 Au at 2.61, 1 Au at 2.80, 1 Au at 2.85, 1 Au at 2.87", "distance_beyond_the_edge's_row_A": 2.55, "height_over_the_edge's_row_A": 0.32, "most_displaced_atom_of_the_slab": "Au, by 0.41 Å", "adatom's_Bader_charge_e": -0.06, "adatom's_Hirshfeld_moment_muB": 0.0, "change_in_the_work_function_eV": -0.05, "adatom's_rough_share_of_the_motion_along_the_path": 0.85, "atoms_around_the_adatom_A": "Au 0.00 0.00 0.00; Au -0.04 -0.64 -2.53; Au -0.04 2.24 -1.69; Au 1.42 -2.38 -0.65; Au -1.48 -2.37 -0.66; Au 2.90 -0.48 -2.16; Au -2.98 -0.49 -2.16; Au 2.86 2.31 -1.84; Au -2.94 2.30 -1.84"}}, "clean_surface": {"work_function_eV": {"r²SCAN+rVV10": 5.13, "PBEsol": 5.18, "RPBE": 4.89}}, "free_atom": {"moment_muB": {"r²SCAN+rVV10": 1.0, "PBEsol": 1.0, "RPBE": 1.0}}, "run_times": ["r²SCAN+rVV10 relaxation of a bulk metal in the DFT code (1 atoms): 8 s on 8 vCPUs (AMD EPYC).", "r²SCAN+rVV10 relaxation of a clean slab (80 atoms): 1,035 s on 16 vCPUs (AMD EPYC 9755).", "search for sites and paths on the learned potential PET-MAD-S v1.6.0 (81 atoms): 444 s on 8 vCPUs (AMD EPYC).", "r²SCAN+rVV10 single points that steer the search in the DFT code, 5 runs (81 atoms): 276 to 440 s each on 16 vCPUs (AMD EPYC, AMD EPYC 9755, Intel Xeon).", "search for sites and paths on the learned potential PET-MAD-S v1.6.0, corrected to the DFT points so far, 2 runs (81 atoms): 537 to 656 s each on 8 vCPUs (AMD EPYC, Intel Xeon).", "r²SCAN+rVV10 points that settle a minimum, and its search for lower states, in the DFT code, 3 runs (81 atoms): 558 to 706 s each on 16 vCPUs (AMD EPYC).", "r²SCAN+rVV10 points that settle a saddle, and its search for lower states, in the DFT code, 4 runs (81 atoms): 990 to 1,548 s each on 16 vCPUs (AMD EPYC, Intel Xeon).", "r²SCAN+rVV10 single point of a clean slab, with the search for lower states, in the DFT code (80 atoms): 721 s on 16 vCPUs (AMD EPYC).", "r²SCAN+rVV10 states of a free atom in the DFT code (1 atoms): 21 s on 8 vCPUs (AMD EPYC).", "r²SCAN+rVV10 single points for the adatom's vibrations in the DFT code, 6 runs (81 atoms): 484 to 767 s each on 16 vCPUs (AMD EPYC 9755, Intel Xeon 6975P-C).", "PBEsol relaxation of a bulk metal in the DFT code (1 atoms): 7 s on 8 vCPUs (AMD EPYC).", "PBEsol relaxation of a clean slab, 2 runs (80 atoms): 87 to 817 s each on 16 vCPUs (Intel Xeon 6975P-C, Intel Xeon Platinum 8488C).", "PBEsol single point of a clean slab, with the search for lower states, in the DFT code (80 atoms): 424 s on 16 vCPUs (Intel Xeon 6975P-C).", "PBEsol states of a free atom in the DFT code (1 atoms): 10 s on 8 vCPUs (AMD EPYC).", "PBEsol points that settle a minimum, and its search for lower states, in the DFT code, 3 runs (81 atoms): 333 to 514 s each on 16 vCPUs (AMD EPYC, Intel Xeon).", "PBEsol points that settle a saddle, and its search for lower states, in the DFT code, 4 runs (81 atoms): 585 to 944 s each on 16 vCPUs (Intel Xeon).", "RPBE relaxation of a bulk metal in the DFT code (1 atoms): 7 s on 8 vCPUs (AMD EPYC).", "RPBE relaxation of a clean slab, 2 runs (80 atoms): 122 to 603 s each on 16 vCPUs (AMD EPYC 9755).", "RPBE single point of a clean slab, with the search for lower states, in the DFT code (80 atoms): 672 s on 16 vCPUs (AMD EPYC 9755).", "RPBE states of a free atom in the DFT code (1 atoms): 9 s on 8 vCPUs (AMD EPYC).", "RPBE points that settle a minimum, and its search for lower states, in the DFT code, 3 runs (81 atoms): 280 to 335 s each on 16 vCPUs (AMD EPYC).", "RPBE points that settle a saddle, and its search for lower states, in the DFT code, 4 runs (81 atoms): 303 to 1,172 s each on 16 vCPUs (AMD EPYC, Intel Xeon)."]}